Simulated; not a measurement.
{"step": "MoCp(CO)2(NO)* → MoCp(CO)(NO)* + CO*", "covered_by": "(Cp)*, 3 in the cell, or 1.8 a nm²", "abbreviations": {"Cp": "cyclopentadienyl, C5H5"}, "face": "Mo(321)", "about": "Part of a network of reactions for the thermal atomic layer deposition of Mo on itself. The slab was cut from the crystal at rev-vdW-DF2's lattice (a = 3.149 Å), and is 8.2 Å thick, with its lowest 45% of atoms held. It has narrow (110) terraces, between close-packed steps. In rev-vdW-DF2's tests of this slab with Cl, CO and an adatom, a finer k-mesh than the energies' moved an energy of adsorption by up to 0.02 eV (0.9%), a wider cell (where the site was the same) by 0.010 eV (0.5%), and more held layers by 0.007 eV (0.4%), where the percentages are of those energies' mean size.", "method": "Plane-wave PAW DFT in our DFT code. rev-vdW-DF2 made the structures and vibrations, from starts that learned potentials proposed, and r²SCAN+rVV10, optB88-vdW and RPBE are single points on those structures. optB88-vdW is close kin to rev-vdW-DF2, so their agreement shows little. RPBE has no dispersion, so it binds large fragments too weakly, to the slab and to each other. A star marks what is adsorbed. Energies are electronic, with no zero-point energy unless they say so. PET-MAD ran with D3 dispersion. The slab is Mo99, with its lowest 45 atoms held, in a cell of 1.67 nm² by 25 Å, with a dipole correction. Its k-mesh is 2×2 shifted for structures and 2×2 shifted for energies, which are extrapolated from a Gaussian smearing of 0.2 eV. Each energy had a search for lower electronic states. rev-vdW-DF2's also tested for a magnet, and the other methods have spin only where it found one. In a bond or a structure the slab's atoms are marked (s) and the layer's (l), and z is from the slab's highest atom under the layer alone. Atoms count as bonded within 1.22 times the sum of their covalent radii plus 0.1 Å, and hollows of different stacking aren't told apart. Wavenumbers are with the slab held still, so by the reduced mass the stretch of a bond to one of its atoms is too low, by up to about half where that atom is much the lighter. The layer is held still too, so the stretch of a heavy atom's bond to one of its light atoms can be several times too low. The layer's copies are spectators, and whatever the equation names is added to them. Every structure has that same count, which stay whole on the slab but are arranged anew, and its energy is taken against the layer alone, as its own search arranged it, which needn't be the lowest way. What is added can squeeze the spectators into the rest of a small cell, which can cost more than on a wide face at this coverage. Only a metal atom that is added, bare or in a complex, may bond to spectators, and not if one of its ligands is their like. Any other bond to one counts as another species, and so as another step. Whether such a layer would form, or last at a process's temperature, isn't tested here. Each reactant and product is at its lowest found, in a cell of its own with the whole layer. But MoCp(CO)2(NO)* was sought by landing the free molecule, so a lower form may lie behind a barrier. A path may pass through such a form, and the values still count from the given one.", "the_layer_alone_in_rev-vdW-DF2": {"copies_by_their_bonds": {"C to 1 Mo; C to 2 Mo (×4)": 2, "C to 1 Mo (×4); C to 2 Mo": 1}}, "search": "The learned potential PET-MAD began 18 scans and 40 guesses with the bonds half made, tried tops in 64 further arrangements of the spectators, and refined the lowest. DFT tried 3 of its lowest paths, and a lower one may exist. Moves between sites, of the spectators too, are taken to be faster than the step.", "known_errors": ["Against 15 barriers of small molecules on Ru, Rh, Ir and NiAl, derived from measurements (three are those of functionals that match molecular beams, one of them RPBE), the mean absolute error was 0.41 eV (46% of the mean size) in rev-vdW-DF2, 0.50 (55%) in r²SCAN+rVV10, 0.35 (39%) in optB88-vdW and 0.16 (18%) in RPBE. On average rev-vdW-DF2 put the 7 from the gas 0.56 eV (77%) too low, the 5 splittings on the surface 0.29 eV (31%) too low and the 3 recombinations 0.28 eV (22%) too high. In rev-vdW-DF2, 29 differences between them of over 0.2 eV (0.87 on average) were 58% off, and 86% had the right sign. So rev-vdW-DF2 missed our pass mark (0.2 eV and 25%, with differences under 50% off and 85% right in sign). RPBE met it. Trends between faces are barely tested. No measured case had a halogen, a precursor or a large ligand, or was on Mo or a silicide.", "In all 26 whole reactions that were checked against tabulated enthalpies (of metal halides, carbonyls and RuO₄), all four methods put the way from the gaseous precursor to the film too far uphill, by a mean 1.6 to 1.9 eV a molecule (47% to 57% of the mean size). Their spread doesn't show this error, and how it's shared among the steps is unknown.", "That check is of clean faces. Among spectators only two values were checked, water's binding among O on Ru and CO's barrier to burning among O on Rh (with 0.44 of a layer, against the measured 0.5), and the mean absolute error was 0.18 eV (20% of the mean size) in rev-vdW-DF2, 0.33 (37%) in r²SCAN+rVV10, 0.18 (21%) in optB88-vdW and 0.27 (30%) in RPBE. These are too few for a pass.", "A lower arrangement may exist. A fragment that is no step's reactant has seldom had such a start.", "Of 161 random states and tops on covered faces, a search twice as long from another seed found one lower by over 0.1 eV for 29 (18%), by 1.12 eV at most, and only a higher one for 25. It found one for 1 of the 2 that had none.", "In 14 random cases with no spin in the narrower cells, VASP's r²SCAN+rVV10 gave the saddles' heights over their two ends within 0.008 eV of this program's on average (1.0% of their mean size), and 0.04 eV at worst."], "outcome": "The top is a saddle that was converged on DFT's forces, with a negative curvature along its mode. DFT relaxations from its two sides gave the structures before and after it. Those could stop at 0.05 eV/Å, so either may be a shelf and no true minimum.", "top_above_the_reactants_eV": {"covered": {"rev-vdW-DF2": 0.44, "r²SCAN+rVV10": 0.43, "RPBE": 0.43}, "clean": {"rev-vdW-DF2": 0.49, "r²SCAN+rVV10": 0.58, "optB88-vdW": 0.49, "RPBE": 0.47}}, "top_above_the_free_molecule_eV": {"covered": {"rev-vdW-DF2": -5.19, "r²SCAN+rVV10": -5.94, "optB88-vdW": -5.01, "RPBE": -1.74, "range": "4.20 eV, 94% of their mean size (0.93 eV without RPBE)", "signs": "agree"}, "clean": {"rev-vdW-DF2": -5.82, "r²SCAN+rVV10": -6.5, "optB88-vdW": -5.58, "RPBE": -2.8}}, "rise_of_the_top_from_the_clean_face_eV": {"rev-vdW-DF2": 0.63, "r²SCAN+rVV10": 0.56, "optB88-vdW": 0.57, "RPBE": 1.07, "range": "0.51 eV, 72% of their mean size (0.07 eV without RPBE)", "signs": "agree"}, "entrance": "PET-MAD pressed the molecule through the layer onto the slab and lifted it off in several ways, and DFT relaxed only the highest point of the lowest one or two, with the height of its centre held and springs that keep its bonds from stretching far, which can raise it. A point whose layer then moved by over 0.8 Å is passed over, so the easiest way in may be lower. It lay 4.5 Å from the slab, and at -0.29 eV against the free molecule in rev-vdW-DF2. So no clear barrier over the gas was seen, but the potential may hide one further in. The layer moved by up to 0.5 Å in that relaxation, so a point further in may lie higher.", "rates": {"about": "By transition-state theory, at kT/h over the highest in free energy of the top and the two sides, with no tunnelling, diffusion or count of equivalent paths. Where two fragments meet, a constant is per site, and is to be multiplied by both coverages. The adsorbate's atoms vibrate harmonically on a rigid slab, with imaginary modes and those under 50 cm⁻¹ raised to that, which understates the entropy of what is loosely bound. They leave out the layer's own vibrations and the entropy of its arrangements. The products apart have no energy here, so no rise to them is counted.", "°C": [200, 300, 400], "forward": {"rev-vdW-DF2_zero_point_change_to_the_top_eV": 0.0, "rev-vdW-DF2_prefactor_over_the_top_at_300_°C_per_s": "5.0e+12", "log10_rate_constant_per_s": {"rev-vdW-DF2": [8.0, 8.8, 9.4], "r²SCAN+rVV10": [8.0, 8.9, 9.5], "optB88-vdW": [8.5, 9.3, 9.8], "RPBE": [8.1, 8.9, 9.5], "range": [0.5, 0.5, 0.4], "range_without_RPBE": [0.5, 0.5, 0.4]}}, "from_the_gas": {"about": "Of an ideal gas that is trapped at every collision, and then either leaves or takes this step, on 15 sites a nm². It assumes a free way to where the path begins, which may be a ready hole in the layer, so the real chance may be orders of magnitude lower.", "collisions_per_site_and_s_at_10_Pa": [5100.0, 4700.0, 4300.0], "log10_chance_per_collision_if_the_way_in_is_free": {"rev-vdW-DF2": [0.0, 0.0, 0.0], "r²SCAN+rVV10": [0.0, 0.0, 0.0], "optB88-vdW": [0.0, 0.0, 0.0], "RPBE": [0.0, 0.0, 0.0], "range": [0.0, 0.0, 0.0], "range_without_RPBE": [0.0, 0.0, 0.0]}}}, "in_rev-vdW-DF2": {"apart": {"MoCp(CO)2(NO)*": "Mo to 5 Mo; C to 3 Mo; O to 2 Mo (×3); C to 4 Mo; N to 3 Mo"}, "along_the_path": {"before": {"eV_against_the_top_on_the_structures_mesh": -0.5, "parting_Mo1–C14_Å": 2.09, "bonded": "Mo to 5 Mo; C to 4 Mo; O to 2 Mo (×3); C to 3 Mo; N to 2 Mo"}, "top": {"eV_against_the_top_on_the_structures_mesh": 0.0, "parting_Mo1–C14_Å": 2.79, "bonded": "Mo to 6 Mo; C to 4 Mo (×2); O to 2 Mo (×3); N to 2 Mo"}, "after": {"eV_against_the_top_on_the_structures_mesh": -0.31, "parting_Mo1–C14_Å": 3.46, "bonded": "Mo to 6 Mo; C to 4 Mo; O to 2 Mo (×3); C to 3 Mo; N to 2 Mo"}}, "at_the_top": {"bonds_to_the_slab_Å": {"Mo1–Mo(s)": [2.9, 2.9, 2.98, 3.05, 3.17, 3.43], "C12–Mo(s)": [2.2, 2.27, 2.3, 2.4], "O13–Mo(s)": [2.15, 2.23], "C14–Mo(s)": [1.97, 2.21, 2.45, 2.68], "O15–Mo(s)": [2.26, 2.32], "N16–Mo(s)": [2.04, 2.08], "O17–Mo(s)": [2.1, 2.22]}, "own_bonds_Å": {"Mo1–C2": 2.37, "Mo1–C4": 2.37, "C2–C4": 1.42, "Mo1–C6": 2.37, "C4–C6": 1.43, "Mo1–C8": 2.38, "C6–C8": 1.42, "Mo1–C10": 2.36, "C2–C10": 1.43, "C8–C10": 1.42, "Mo1–C12": 2.14, "C12–O13": 1.42, "C14–O15": 1.31, "Mo1–N16": 2.1, "N16–O17": 1.43}, "bader_charge_e": -3.37, "bader_charges_e": {"Mo1": 1.04, "C2": -0.13, "C4": -0.13, "C6": -0.11, "C8": -0.1, "C10": -0.12, "C12": -0.46, "O13": -1.05, "C14": -0.08, "O15": -1.13, "N16": -0.71, "O17": -0.72}, "work_function_eV": {"the_layer_alone": 3.62, "with_it": 3.63}, "wavenumbers_cm-1": "125i 77 82 107 139 155 168 206 231 242 262 296 302 311 316 344 385 411 432 436 456 480 497 578 581 613 762 792 797 817 821 829 838 893 895 998 1005 1047 1060 1120 1207 1246 1356 1361 1412 1425 3136 3145 3157 3170 3173", "to_the_nearest_spectators_Å": ["H3–H(l) 2.01", "H11–H(l) 2.22", "O13–C(l) 2.82"], "structure_Å": "Mo1 0.00 0.00 1.00; C2 -0.67 1.02 3.04; H3 -1.21 1.96 3.08; C4 0.74 0.84 3.10; H5 1.50 1.62 3.13; C6 1.00 -0.56 3.08; H7 1.98 -1.03 3.09; C8 -0.24 -1.24 3.01; H9 -0.38 -2.32 2.98; C10 -1.28 -0.27 2.97; H11 -2.34 -0.47 2.90; C12 -1.51 -1.23 0.12; O13 -1.89 -2.41 0.82; C14 -2.10 1.82 0.70; O15 -2.69 2.64 1.54; N16 2.01 0.17 0.45; O17 3.13 -0.28 1.23; Mo(s) -0.19 -0.92 -1.74; Mo(s) 2.18 0.57 -1.59; Mo(s) -2.27 0.59 -0.83; Mo(s) 0.05 2.22 -0.86; Mo(s) -0.05 -2.95 -0.15; Mo(s) 2.20 -1.79 -0.12; Mo(s) -2.66 -2.22 -1.73; Mo(s) -2.51 -4.32 -0.13; Mo(s) -4.29 2.52 -0.14; Mo(s) -1.90 3.82 -0.22; Mo(s) 4.71 -0.22 -0.14; H(l) -0.01 3.50 2.57; H(l) -4.21 -0.10 1.75; C(l) -2.13 -4.96 1.98"}}, "doubts": ["Some of these results are doubtful; see the notes after them."], "notes_on_the_results": {"doubts": ["In rev-vdW-DF2 3 of 4 starts of MoCp(CO)2(NO)* didn't stay as they were. The lowest of those became MoCpN(CO)2* + O*, 2.95 eV below the given state, which may be short-lived.", "On PET-MAD 11 of 64 starts of MoCp(CO)2(NO)* on the clean face broke up, so it may split as it lands. Its state is only the lowest that stayed whole."]}, "run_times": ["a search for a fragment's layers with the learned potential PET-MAD (189 atoms): 6,942 s on 16 vCPUs (AMD EPYC).", "anneals by molecular dynamics, and relaxations with a learned potential, and not DFT (129 atoms): 123 s on one shared H100.", "relaxations with a learned potential, and not DFT (129 atoms): 3 s on one shared H100.", "rev-vdW-DF2 relaxation of a slab in our DFT code, 4 runs (129 atoms): 356 to 793 s each on 16 vCPUs (AMD EPYC).", "rev-vdW-DF2 single point on a slab in our DFT code, with a search for lower electronic states, 4 runs (129 to 146 atoms): 120 to 2,373 s each on 16 vCPUs (AMD EPYC, Intel Xeon).", "a search for a fragment's poses with the learned potential PET-MAD (116 atoms): 891 s on 16 vCPUs (AMD EPYC).", "a search for a step's saddles with the learned potential PET-MAD, 2 runs (116 to 146 atoms): 2,235 to 2,318 s each on 16 vCPUs (AMD EPYC).", "a search for a fragment's poses among spectators with the learned potential PET-MAD (146 atoms): 1,947 s on 16 vCPUs (AMD EPYC).", "rev-vdW-DF2 search for a saddle and its ends in our DFT code, with the learned potential PET-MAD choosing the steps (146 atoms): 2,004 s on 16 vCPUs (AMD EPYC).", "r²SCAN+rVV10 single point on a slab in our DFT code, with a search for lower electronic states, 2 runs (129 to 146 atoms): 284 to 578 s each on 16 vCPUs (AMD EPYC).", "optB88-vdW single point on a slab in our DFT code, with a search for lower electronic states, 2 runs (129 to 146 atoms): 64 to 93 s each on 16 vCPUs (AMD EPYC).", "RPBE single point on a slab in our DFT code, with a search for lower electronic states, 2 runs (129 to 146 atoms): 56 to 90 s each on 16 vCPUs (AMD EPYC, Intel Xeon).", "rev-vdW-DF2 force constants of an adsorbate by finite differences in our DFT code, 3 runs (146 atoms): 1,226 to 5,496 s each on 16 vCPUs (AMD EPYC, Intel Xeon)."]}